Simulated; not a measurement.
{"formula": "BaBe(PO4)F", "space_group": "Cc", "property": "surface energy and band edges", "of": {"face": "(0 0 1)", "terminations": ["half a plane of F, with Be at 0.09 Å beneath it as cut", "half a plane of F, with BaO at 1.30 Å beneath it as cut"]}, "method": {"name": "r²SCAN on a slab", "program": "dft"}, "notes": ["The cut leaves half of one plane on each side, and a face that ends in a whole plane can have very different values.", "The cut breaks 8.4 Ba–O (2.80 to 2.97 Å), 6.3 Ba–F (2.85 to 3.02 Å), 4.2 Be–O (1.62 Å) and 2.1 Be–F (1.56 Å) bonds per nm², for the two new faces together.", "The slab's two sides differ, so its energy and stress are their means, and any pair of numbers is in the order of the terminations.", "The slab is bare and stoichiometric. A learned potential (PET-OMat) chose its cut.", "The remaining notes are on the crystal's structure and ground state.", "The gap in r²SCAN is typically 20 to 30% too narrow, by our tests."], "caution": "Some of these results are doubtful; see the notes after them.", "values": {"mean_surface_energy_J_per_m2": null, "ionisation_energy_eV": null, "electron_affinity_eV": null}, "structure": {"cell": {"a": 6.888, "b": 6.891, "c": 9.053, "beta": 111.98}, "sites": [["Ba", "4a", 0, 0.1255, 0], ["Be", "4a", 0.0933, 0.3831, 0.6643], ["P", "4a", 0.4303, 0.1362, 0.8349], ["O", "4a", 0.0075, 0.4354, 0.8029], ["O", "4a", 0.0871, 0.2067, 0.3406], ["O", "4a", 0.2148, 0.1767, 0.7023], ["O", "4a", 0.3985, 0.1256, 0.9951], ["F", "4a", 0.2468, 0.4558, 0.153]], "relaxed_in": "r²SCAN", "starting_structure": "a measured one from the Crystallography Open Database", "slab": {"atoms": 96, "thickness_A": 25.2, "surface_cell": {"a": 6.89, "b": 6.89, "gamma": 90.0}}}, "ground_state": {"method": "r²SCAN", "program": "dft", "energy_above_hull_meV_per_atom": 0, "magnetic_order": "none"}, "notes_on_the_results": {"notes": ["Those differ slightly, which adds to the error of any difference between the runs, and can by itself fail a check.", "As cut, the slab has an electric field inside, from a polar cut or from charge that passes between its sides, and it wasn't relaxed. Another termination of this face needn't have one. Such a field tilts a slab's levels, and makes its energy depend on its thickness. So its figures are unreliable, and none is given as a value.", "The remaining notes are on the crystal's structure and ground state.", "The crystal's relaxation began in space group P1 with 16 atoms in the primitive cell, and ended within 0.03 Å of the higher symmetry of space group Cc."], "on_the_method": {"known_error": "None applies, since it gives no value."}}, "run_times": {"this_property": ["The learned potential PET-OMat, first guess at the structure, which DFT may not use (16 atoms): 18 s on 4 vCPUs (AMD EPYC).", "The learned potential PET-OMat, screening and relaxations of candidate slabs, 5 runs (at most 128 atoms): from 3.0 min (1 face) to 16 min (15 faces) on 16 vCPUs (AMD EPYC), summing to 37 min.", "r²SCAN relaxation in a fixed cell, 2 runs (6 k-points, cell with vacuum): 35 s (48 atoms, 6 steps) and 61 s (80 atoms, 9 steps) on 16 vCPUs (AMD EPYC).", "r²SCAN single point, 18 runs: from 6 s (32 atoms, 3×3×3 k-mesh) to 4.8 min (96 atoms, 64 k-points, cell with vacuum) on 16 vCPUs (AMD EPYC), summing to 29 min.", "r²SCAN single point, 4 runs (16 atoms): from 18 s (63 k-points) to 28 s (90 k-points) on 4 vCPUs (AMD EPYC), summing to 92 s.", "r²SCAN single point with band energies (80 atoms, 9 k-points, bands at 17 k-points, cell with vacuum): 80 s on 16 vCPUs (AMD EPYC).", "r²SCAN single point with band energies, 2 runs (16 atoms, bands at 1 k-point): 13 s (32 k-points) and 16 s (50 k-points) on 4 vCPUs (AMD EPYC).", "HSE06 single point with band energies (16 atoms, 32 k-points, bands at 3 k-points): 23 s on 16 vCPUs (AMD EPYC).", "HSE06 single point (48 atoms, 4 k-points, cell with vacuum): 50 s on 16 vCPUs (AMD EPYC).", "r²SCAN single point, 2 runs (48 atoms, cell with vacuum): 82 s (25 k-points) and 6.4 min (144 k-points) on 16 vCPUs (AMD EPYC).", "Together these used 21 vCPU-hours.", "These runs were for 7 cuts of its faces together."]}}